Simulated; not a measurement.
{"formula": "Ho5Tl3", "space_group": "P6_3/mcm", "property": "Raman spectrum", "method": {"name": "harmonic modes at Γ, from force constants by perturbation theory in r²SCAN", "program": "Our DFT code, with our own scripts for the modes and their symmetries", "known_error": "In our tests on 8 metals, half of 23 measured Raman lines were met within 2.1%, but three were 13 to 15% off; none of those crystals had an imaginary mode at Γ."}, "notes": ["The lines' areas aren't calculated.", "A negative frequency is an imaginary one.", "The k-points can move a metal's low modes far: in our tests a denser mesh raised one by half in one metal, and made a large imaginary one real in another.", "The vibrations are calculated without spin–orbit coupling, which can shift them with such heavy atoms.", "Our tests of these vibrations against measurement had no crystal with a partly filled 4f shell in the core.", "The remaining notes are on the crystal's structure and ground state.", "Ho is calculated as trivalent, with its 4f electrons held in the core, so their moment and levels are left out. Its PAW file is pslibrary's, regenerated with an added f projector that was set by agreement with VASP.", "The ground state's values with spin–orbit coupling are our DFT code's without it, plus the changes that VASP finds in r²SCAN, since our DFT code can't add it with our PAW files that hold 4f electrons in the core."], "caution": "Some of these results are doubtful; see the notes after them.", "values": {"lines_allowed_by_symmetry": 10, "strongest_line_cm-1": null, "strongest_line_percent_of_area": null, "strongest_line_efficiency_1e-9_per_cm_per_sr": null, "total_efficiency_1e-9_per_cm_per_sr": null, "lines": [{"frequency_cm-1": -27, "symmetry": "E1g", "kinetic_energy_and_motion": "Tl 59%, Ho 41%"}, {"frequency_cm-1": 48, "symmetry": "E2g", "kinetic_energy_and_motion": "Tl 57%, Ho 43%"}, {"frequency_cm-1": 48, "symmetry": "E1g", "kinetic_energy_and_motion": "Ho 89%"}, {"frequency_cm-1": 63, "symmetry": "E2g", "kinetic_energy_and_motion": "Ho 86%"}, {"frequency_cm-1": 67, "symmetry": "A1g", "kinetic_energy_and_motion": "Tl 71%, Ho 29%"}, {"frequency_cm-1": 76, "symmetry": "E2g", "kinetic_energy_and_motion": "Ho 56%, Tl 44%"}, {"frequency_cm-1": 84, "symmetry": "E1g", "kinetic_energy_and_motion": "Ho 70%, Tl 30%"}, {"frequency_cm-1": 101, "symmetry": "A1g", "kinetic_energy_and_motion": "Ho 71%, Tl 29%"}, {"frequency_cm-1": 103, "symmetry": "E2g", "kinetic_energy_and_motion": "Ho 54%, Tl 46%"}, {"frequency_cm-1": 106, "symmetry": "E2g", "kinetic_energy_and_motion": "Ho 61%, Tl 39%"}], "optical_modes_by_where_symmetry_allows_them": {"Raman": "2A1g + 3E1g + 5E2g", "infrared": "2A2u + 4E1u", "neither Raman nor infrared": "3A2g + B1g + 3B1u + 2B2g + 2B2u + 3E2u"}}, "structure": {"cell": {"a": 8.916, "c": 6.593}, "sites": [["Ho", "4d", "1/3", "2/3", 0], ["Ho", "6g", 0.2365, 0, 0.25], ["Tl", "6g", 0.5979, 0, 0.25]], "relaxed_in": "r²SCAN", "starting_structure": "a calculated one from the Materials Project"}, "ground_state": {"method": "r²SCAN", "program": "our DFT code", "energy_above_hull_meV_per_atom": 12, "magnetic_order_without_4f_moments": "none"}, "notes_on_the_results": {"notes": ["In r²SCAN the crystal has no gap, so any laser would be in resonance.", "An imaginary frequency means that in r²SCAN the crystal would distort along that vibration. Moving the atoms along the vibration at 27i cm⁻¹ would lower the space group to C2/c or C2/m, or further, depending on how its components are combined.", "Its harmonic spectrum, by frozen waves, has a mode of 26i cm⁻¹ at Γ, so the crystal may distort at 0 K, and all of this is for the undistorted structure.", "The remaining notes are on the crystal's structure and ground state.", "Only estimates put some other structures of this formula higher, so one may still be lower. They rest on stored DFT results in VASP's r²SCAN, shifted by a fit to the scale of our DFT code's r²SCAN. Only the shift depends on structures that a learned potential relaxed.", "Its lanthanide's own metal may have a lower magnetic order or stacking than we have counted, which could raise the energy above the hull slightly.", "In r²SCAN the crystal came out without moments, but a metal with much Ho can have a lower state with weak 5d moments, as the element has. Its formation energy, and any height above the hull, would then be slightly too high."]}, "run_times": {"this_property": ["Our DFT code, r²SCAN DFPT Γ-point phonons with their ground state (16 atoms, 288 k-points): 22 min on 16 vCPUs (Intel Xeon)."]}}